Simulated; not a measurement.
{"material": "amorphous Al₀.₆Ti₀.₄O₁.₂₄N₀.₃₁ on GaN", "family": "amorphous insulators on GaN and silicon carbide", "design": {"channel": "GaN", "host": "Al", "guest": "Ti", "share": 0.4, "nitrogen": 0.2}, "what": "one periodic stack of amorphous Al₀.₆Ti₀.₄O₁.₂₄N₀.₃₁ and GaN(0001), with two interfaces", "formula": "Al30Ga120Ti20H18N138O67", "method": "Quenched from the melt with the learned potential PET-MAD, and partly relaxed in r²SCAN with the channel's inner planes held. The barriers use this stack's line-up, HSE06 edges for the channel, and dielectric-dependent PBE0 edges for the vibrating glass. The channel is two mirrored halves, whose backs are capped with hydrogen and face each other across a gap.", "check_against_measurements": {"summary": "Barriers for holes were compared with 18 photoemission values from three groups, mostly of simple oxides on GaN. A change of insulator within one group's values was 0.63 eV off, against 1.03 eV for predicting no change, but among the metal oxides alone it was hardly better than predicting no change. Barriers for electrons failed the same check (1.6 eV off, no better than no change), and oxynitrides, the interface's own dipole and the other properties are unchecked.", "properties": {"barrier for holes": {"bar": "missed, with an error in a change of 0.63 eV, where 0.5 was allowed and predicting no change gives 1.03", "least_change_taken_as_resolved": "0.65 eV"}}, "failed": {"barrier for electrons": "an error in a change of 1.63 eV, against a bar of 0.50 and 1.60 for predicting no change"}}, "known_limit": "Against 12 measured cases on GaN and SiC, ten of this method's conduction edges were within about 0.8 eV, as often high as low. MgO's was about 3 eV too low, and that of an oxide of Al and Ti 1.5 eV too high. So a change in the barrier for electrons between insulators was no better than predicting none.", "caveats": ["By our own rule, a cell is partly crystallised if its cations' strongest Bragg peak is over half a perfect crystal's. Glassy ones have 0.15 to 0.4 of it, and some lie between.", "The hybrid's gaps of these glasses can miss those of real films by about 2 eV either way. Silica's is 9.9 eV against a measured 8.9 (Afanas'ev and Stesmans, 2000), and MgO's barriers on GaN are 2.3 eV for holes and 0.1 for electrons, against a measured 1.2 and 2.8 (Supardan and colleagues, 2019)."], "why_null": "On GaN, this method put the conduction edge about 3 eV too low for MgO, and 1.5 eV too high for an oxide of Al and Ti, so it gives no barrier for electrons for insulators like those.", "against_photoemission": "This very pair wasn't compared. In the check's Al₀.₆₄Ti₀.₃₆O₁.₆₈ on GaN, the insulator's conduction edge over the channel's valence edge is 1.55 eV above one group's measured value, and the barrier for holes is 0.66 eV above one group's measured value. Nitrogen moves the valence edge, and this design may miss by another amount.", "quench_ps": 13.8, "partly_crystallised": false, "strongest_bragg_peak_of_the_cations": 0.32, "barriers_ev": {"electrons": null, "holes": 1.028}, "r2scan_gap_at_one_k_point_ev": 1.67, "largest_force_left_ev_angstrom": 0.08, "structure_from_learned_potential": {"lattice_angstrom": [[9.567, 5.524, 0.0], [-9.567, 5.524, 0.0], [0.0, 0.0, 46.1]], "sites_fractional": [["Ga", 0.001, 0.5014, 0.6062], ["Ga", 0.1706, 0.8365, 0.6087], ["Ga", 0.998, 0.9934, 0.6136], ["Ga", 0.1681, 0.338, 0.6095], ["Ga", 0.335, 0.6671, 0.6079], ["Ga", 0.3366, 0.1685, 0.6092], ["Ga", 0.5028, 0.5019, 0.6077], ["Ga", 0.667, 0.837, 0.607], ["Ga", 0.5038, 0.0018, 0.6071], ["Ga", 0.6678, 0.3344, 0.6091], ["Ga", 0.8351, 0.6668, 0.6052], ["Ga", 0.8457, 0.1712, 0.6136], ["N", 0.1695, 0.6688, 0.5947], ["N", 0.3377, 0.0041, 0.5939], ["N", 0.1657, 0.1661, 0.5978], ["N", 0.3367, 0.5013, 0.5944], ["N", 0.4998, 0.834, 0.5936], ["N", 0.5019, 0.3352, 0.5946], ["N", 0.6669, 0.6689, 0.5937], ["N", 0.8371, 0.0026, 0.5961], ["N", 0.6753, 0.1696, 0.5968], ["N", 0.8329, 0.4982, 0.5933], ["N", 0.0029, 0.8346, 0.5943], ["N", 0.0024, 0.3348, 0.5943], ["Ga", 0.1672, 0.6674, 0.5522], ["Ga", 0.3339, 0.0006, 0.5522], ["Ga", 0.1658, 0.1659, 0.5539], ["Ga", 0.3334, 0.4998, 0.5522], ["Ga", 0.4999, 0.8333, 0.5517], ["Ga", 0.5001, 0.3332, 0.5523], ["Ga", 0.6662, 0.6669, 0.5517], ["Ga", 0.8351, 0.0015, 0.5536], ["Ga", 0.6693, 0.1676, 0.5535], ["Ga", 0.8329, 0.4993, 0.5516], ["Ga", 0.001, 0.835, 0.5524], ["Ga", 0.9997, 0.3324, 0.5525], ["N", 0.0, 0.5, 0.5384], ["N", 0.1667, 0.8333, 0.5384], ["N", 0.0, 0.0, 0.5384], ["N", 0.1667, 0.3333, 0.5384], ["N", 0.3333, 0.6667, 0.5384], ["N", 0.3333, 0.1667, 0.5384], ["N", 0.5, 0.5, 0.5384], ["N", 0.6667, 0.8333, 0.5384], ["N", 0.5, 0.0, 0.5384], ["N", 0.6667, 0.3333, 0.5384], ["N", 0.8333, 0.6667, 0.5384], ["N", 0.8333, 0.1667, 0.5384], ["Ga", 0.0, 0.5, 0.496], ["Ga", 0.1667, 0.8333, 0.496], ["Ga", 0.0, 0.0, 0.496], ["Ga", 0.1667, 0.3333, 0.496], ["Ga", 0.3333, 0.6667, 0.496], ["Ga", 0.3333, 0.1667, 0.496], ["Ga", 0.5, 0.5, 0.496], ["Ga", 0.6667, 0.8333, 0.496], ["Ga", 0.5, 0.0, 0.496], ["Ga", 0.6667, 0.3333, 0.496], ["Ga", 0.8333, 0.6667, 0.496], ["Ga", 0.8333, 0.1667, 0.496], ["N", 0.1667, 0.6667, 0.4821], ["N", 0.3333, 1.0, 0.4821], ["N", 0.1667, 0.1667, 0.4821], ["N", 0.3333, 0.5, 0.4821], ["N", 0.5, 0.8333, 0.4821], ["N", 0.5, 0.3333, 0.4821], ["N", 0.6667, 0.6667, 0.4821], ["N", 0.8333, 1.0, 0.4821], ["N", 0.6667, 0.1667, 0.4821], ["N", 0.8333, 0.5, 0.4821], ["N", 0.0, 0.8333, 0.4821], ["N", 1.0, 0.3333, 0.4821], ["Ga", 0.1667, 0.6667, 0.4396], ["Ga", 0.3333, 1.0, 0.4396], ["Ga", 0.1667, 0.1667, 0.4396], ["Ga", 0.3333, 0.5, 0.4396], ["Ga", 0.5, 0.8333, 0.4396], ["Ga", 0.5, 0.3333, 0.4396], ["Ga", 0.6667, 0.6667, 0.4396], ["Ga", 0.8333, 1.0, 0.4396], ["Ga", 0.6667, 0.1667, 0.4396], ["Ga", 0.8333, 0.5, 0.4396], ["Ga", 0.0, 0.8333, 0.4396], ["Ga", 1.0, 0.3333, 0.4396], ["N", 0.0, 0.5, 0.4257], ["N", 0.1667, 0.8333, 0.4257], ["N", 0.0, 0.0, 0.4257], ["N", 0.1667, 0.3333, 0.4257], ["N", 0.3333, 0.6667, 0.4257], ["N", 0.3333, 0.1667, 0.4257], ["N", 0.5, 0.5, 0.4257], ["N", 0.6667, 0.8333, 0.4257], ["N", 0.5, 0.0, 0.4257], ["N", 0.6667, 0.3333, 0.4257], ["N", 0.8333, 0.6667, 0.4257], ["N", 0.8333, 0.1667, 0.4257], ["Ga", 0.0, 0.5, 0.3833], ["Ga", 0.1667, 0.8333, 0.3833], ["Ga", 0.0, 0.0, 0.3833], ["Ga", 0.1667, 0.3333, 0.3833], ["Ga", 0.3333, 0.6667, 0.3833], ["Ga", 0.3333, 0.1667, 0.3833], ["Ga", 0.5, 0.5, 0.3833], ["Ga", 0.6667, 0.8333, 0.3833], ["Ga", 0.5, 0.0, 0.3833], ["Ga", 0.6667, 0.3333, 0.3833], ["Ga", 0.8333, 0.6667, 0.3833], ["Ga", 0.8333, 0.1667, 0.3833], ["N", 0.1667, 0.6667, 0.3694], ["N", 0.3333, 1.0, 0.3694], ["N", 0.1667, 0.1667, 0.3694], ["N", 0.3333, 0.5, 0.3694], ["N", 0.5, 0.8333, 0.3694], ["N", 0.5, 0.3333, 0.3694], ["N", 0.6667, 0.6667, 0.3694], ["N", 0.8333, 1.0, 0.3694], ["N", 0.6667, 0.1667, 0.3694], ["N", 0.8333, 0.5, 0.3694], ["N", 0.0, 0.8333, 0.3694], ["N", 1.0, 0.3333, 0.3694], ["H", 0.3333, 1.0, 0.3473], ["H", 0.1667, 0.1667, 0.3473], ["H", 0.3333, 0.5, 0.3473], ["H", 0.5, 0.8333, 0.3473], ["H", 0.6667, 0.6667, 0.3473], ["H", 0.6667, 0.1667, 0.3473], ["H", 0.8333, 0.5, 0.3473], ["H", 0.0, 0.8333, 0.3473], ["H", 1.0, 0.3333, 0.3473], ["Ga", 0.0017, 0.5024, 0.9999], ["Ga", 0.1676, 0.8374, 0.0016], ["Ga", 0.9957, 0.9999, 0.9982], ["Ga", 0.1653, 0.3304, 0.0031], ["Ga", 0.3325, 0.6654, 0.001], ["Ga", 0.3259, 0.1583, 0.0018], ["Ga", 0.4969, 0.4976, 0.0016], ["Ga", 0.6626, 0.83, 0.9976], ["Ga", 0.5019, 0.9989, 0.9997], ["Ga", 0.6632, 0.3304, 0.9983], ["Ga", 0.833, 0.6659, 0.0013], ["Ga", 0.8359, 0.1682, 0.9965], ["N", 0.1674, 0.6691, 0.0141], ["N", 0.3356, 0.9987, 0.0148], ["N", 0.161, 0.1603, 0.015], ["N", 0.3316, 0.4982, 0.0151], ["N", 0.4994, 0.8293, 0.0141], ["N", 0.4961, 0.3292, 0.0135], ["N", 0.6649, 0.6637, 0.0139], ["N", 0.8291, 0.9983, 0.0124], ["N", 0.6712, 0.1706, 0.0131], ["N", 0.8313, 0.4971, 0.0128], ["N", 0.9981, 0.8352, 0.0144], ["N", 0.9983, 0.3351, 0.0137], ["Ga", 0.1671, 0.667, 0.0564], ["Ga", 0.3343, 0.9997, 0.0567], ["Ga", 0.1654, 0.1648, 0.0569], ["Ga", 0.3334, 0.5002, 0.057], ["Ga", 0.5007, 0.8332, 0.0561], ["Ga", 0.5002, 0.3328, 0.0561], ["Ga", 0.6667, 0.6672, 0.0562], ["Ga", 0.8326, 0.9999, 0.0551], ["Ga", 0.6682, 0.1676, 0.0554], ["Ga", 0.8328, 0.499, 0.0558], ["Ga", 0.9998, 0.8344, 0.0564], ["Ga", 0.9983, 0.3329, 0.0561], ["N", 0.0, 0.5, 0.0702], ["N", 0.1667, 0.8333, 0.0702], ["N", 0.0, 0.0, 0.0702], ["N", 0.1667, 0.3333, 0.0702], ["N", 0.3333, 0.6667, 0.0702], ["N", 0.3333, 0.1667, 0.0702], ["N", 0.5, 0.5, 0.0702], ["N", 0.6667, 0.8333, 0.0702], ["N", 0.5, 0.0, 0.0702], ["N", 0.6667, 0.3333, 0.0702], ["N", 0.8333, 0.6667, 0.0702], ["N", 0.8333, 0.1667, 0.0702], ["Ga", 0.0, 0.5, 0.1127], ["Ga", 0.1667, 0.8333, 0.1127], ["Ga", 0.0, 0.0, 0.1127], ["Ga", 0.1667, 0.3333, 0.1127], ["Ga", 0.3333, 0.6667, 0.1127], ["Ga", 0.3333, 0.1667, 0.1127], ["Ga", 0.5, 0.5, 0.1127], ["Ga", 0.6667, 0.8333, 0.1127], ["Ga", 0.5, 0.0, 0.1127], ["Ga", 0.6667, 0.3333, 0.1127], ["Ga", 0.8333, 0.6667, 0.1127], ["Ga", 0.8333, 0.1667, 0.1127], ["N", 0.1667, 0.6667, 0.1266], ["N", 0.3333, 1.0, 0.1266], ["N", 0.1667, 0.1667, 0.1266], ["N", 0.3333, 0.5, 0.1266], ["N", 0.5, 0.8333, 0.1266], ["N", 0.5, 0.3333, 0.1266], ["N", 0.6667, 0.6667, 0.1266], ["N", 0.8333, 1.0, 0.1266], ["N", 0.6667, 0.1667, 0.1266], ["N", 0.8333, 0.5, 0.1266], ["N", 0.0, 0.8333, 0.1266], ["N", 1.0, 0.3333, 0.1266], ["Ga", 0.1667, 0.6667, 0.169], ["Ga", 0.3333, 1.0, 0.169], ["Ga", 0.1667, 0.1667, 0.169], ["Ga", 0.3333, 0.5, 0.169], ["Ga", 0.5, 0.8333, 0.169], ["Ga", 0.5, 0.3333, 0.169], ["Ga", 0.6667, 0.6667, 0.169], ["Ga", 0.8333, 1.0, 0.169], ["Ga", 0.6667, 0.1667, 0.169], ["Ga", 0.8333, 0.5, 0.169], ["Ga", 0.0, 0.8333, 0.169], ["Ga", 1.0, 0.3333, 0.169], ["N", 0.0, 0.5, 0.1829], ["N", 0.1667, 0.8333, 0.1829], ["N", 0.0, 0.0, 0.1829], ["N", 0.1667, 0.3333, 0.1829], ["N", 0.3333, 0.6667, 0.1829], ["N", 0.3333, 0.1667, 0.1829], ["N", 0.5, 0.5, 0.1829], ["N", 0.6667, 0.8333, 0.1829], ["N", 0.5, 0.0, 0.1829], ["N", 0.6667, 0.3333, 0.1829], ["N", 0.8333, 0.6667, 0.1829], ["N", 0.8333, 0.1667, 0.1829], ["Ga", 0.0, 0.5, 0.2254], ["Ga", 0.1667, 0.8333, 0.2254], ["Ga", 0.0, 0.0, 0.2254], ["Ga", 0.1667, 0.3333, 0.2254], ["Ga", 0.3333, 0.6667, 0.2254], ["Ga", 0.3333, 0.1667, 0.2254], ["Ga", 0.5, 0.5, 0.2254], ["Ga", 0.6667, 0.8333, 0.2254], ["Ga", 0.5, 0.0, 0.2254], ["Ga", 0.6667, 0.3333, 0.2254], ["Ga", 0.8333, 0.6667, 0.2254], ["Ga", 0.8333, 0.1667, 0.2254], ["N", 0.1667, 0.6667, 0.2392], ["N", 0.3333, 1.0, 0.2392], ["N", 0.1667, 0.1667, 0.2392], ["N", 0.3333, 0.5, 0.2392], ["N", 0.5, 0.8333, 0.2392], ["N", 0.5, 0.3333, 0.2392], ["N", 0.6667, 0.6667, 0.2392], ["N", 0.8333, 1.0, 0.2392], ["N", 0.6667, 0.1667, 0.2392], ["N", 0.8333, 0.5, 0.2392], ["N", 0.0, 0.8333, 0.2392], ["N", 1.0, 0.3333, 0.2392], ["H", 0.3333, 1.0, 0.2614], ["H", 0.1667, 0.1667, 0.2614], ["H", 0.3333, 0.5, 0.2614], ["H", 0.5, 0.8333, 0.2614], ["H", 0.6667, 0.6667, 0.2614], ["H", 0.6667, 0.1667, 0.2614], ["H", 0.8333, 0.5, 0.2614], ["H", 0.0, 0.8333, 0.2614], ["H", 1.0, 0.3333, 0.2614], ["O", 0.665, 0.0861, 0.8487], ["Ti", 0.0352, 0.2196, 0.9355], ["Ti", 0.348, 0.0001, 0.6658], ["N", 0.9882, 0.9947, 0.9546], ["N", 0.477, 0.6769, 0.696], ["O", 0.1526, 0.8528, 0.9617], ["O", 0.161, 0.6883, 0.9171], ["O", 0.4877, 0.6239, 0.7825], ["O", 0.9499, 0.9168, 0.8246], ["O", 0.9433, 0.6838, 0.6916], ["O", 0.8013, 0.5074, 0.9081], ["O", 0.1975, 0.9767, 0.6986], ["Ti", 0.9062, 0.0515, 0.6761], ["N", 0.0264, 0.2124, 0.8301], ["Ti", 0.8328, 0.5001, 0.6687], ["O", 0.6811, 0.1959, 0.9099], ["O", 0.171, 0.5024, 0.8623], ["Al", 0.4061, 0.9903, 0.7853], ["O", 0.7858, 0.1604, 0.7971], ["Ti", 0.3229, 0.1656, 0.8884], ["Al", 0.664, 0.7604, 0.7739], ["O", 0.4915, 0.9799, 0.6473], ["N", 0.8261, 0.5303, 0.7449], ["Ti", 0.6975, 0.5107, 0.7709], ["O", 0.024, 0.4815, 0.7485], ["Ti", 0.8932, 0.5517, 0.8271], ["N", 0.6572, 0.7879, 0.9567], ["Al", 0.8496, 0.6679, 0.8921], ["Al", 0.786, 0.6326, 0.7145], ["Al", 0.7453, 0.1223, 0.884], ["O", 0.6417, 0.81, 0.6471], ["Ti", 0.3662, 0.6872, 0.7822], ["Al", 0.4564, 0.3163, 0.9491], ["O", 0.8861, 0.3819, 0.8408], ["O", 0.3052, 0.3563, 0.8663], ["Al", 0.1915, 0.2267, 0.8374], ["Ti", 0.5812, 0.8998, 0.8327], ["O", 0.1825, 0.4003, 0.6476], ["O", 0.8983, 0.2086, 0.7358], ["O", 0.2628, 0.977, 0.8047], ["O", 0.4467, 0.1974, 0.7005], ["Ti", 0.3366, 0.5054, 0.6754], ["O", 0.3795, 0.1807, 0.649], ["N", 0.1877, 0.8677, 0.6486], ["O", 0.3522, 0.3527, 0.6891], ["O", 0.3075, 0.6741, 0.7459], ["O", 0.4214, 0.7859, 0.85], ["N", 0.0628, 0.1358, 0.7039], ["Al", 0.6083, 0.7761, 0.8922], ["O", 0.9995, 0.6544, 0.7979], ["O", 0.1676, 0.4704, 0.6966], ["N", 0.8547, 0.6628, 0.8516], ["Al", 0.4583, 0.4027, 0.8429], ["N", 0.2118, 0.0746, 0.8514], ["O", 0.887, 0.3935, 0.6937], ["Ti", 0.9091, 0.0533, 0.8075], ["Al", 0.0124, 0.6302, 0.7597], ["O", 0.4716, 0.4782, 0.9603], ["O", 0.7345, 0.4202, 0.8043], ["Ti", 0.1447, 0.9958, 0.937], ["O", 0.5144, 0.5111, 0.6497], ["O", 0.1571, 0.4193, 0.9175], ["O", 0.3549, 0.6732, 0.6486], ["Ti", 0.4848, 0.8161, 0.6713], ["O", 0.9747, 0.0631, 0.7723], ["Al", 0.2695, 0.8962, 0.7238], ["O", 0.4788, 0.2595, 0.8549], ["Al", 0.0214, 0.3778, 0.6681], ["N", 0.5334, 0.999, 0.9609], ["O", 0.404, 0.0248, 0.7484], ["O", 0.8623, 0.6818, 0.9608], ["N", 0.254, 0.1829, 0.7468], ["O", 0.4871, 0.3015, 0.9119], ["O", 0.1805, 0.1578, 0.9122], ["O", 0.7099, 0.8797, 0.8055], ["Al", 0.8599, 0.3552, 0.7312], ["O", 0.7587, 0.7581, 0.6935], ["O", 0.2868, 0.9974, 0.9034], ["Ti", 0.8273, 0.8127, 0.9414], ["Al", 0.3757, 0.1498, 0.8242], ["Ti", 0.7457, 0.7308, 0.8328], ["Al", 0.6453, 0.7887, 0.7157], ["Al", 0.6703, 0.3446, 0.9193], ["O", 0.927, 0.2236, 0.8859], ["N", 0.3433, 0.2957, 0.8105], ["O", 0.707, 0.9698, 0.6981], ["O", 0.7477, 0.6748, 0.7942], ["O", 0.9777, 0.4927, 0.6463], ["N", 0.9715, 0.9527, 0.6539], ["Ti", 0.6756, 0.0534, 0.9389], ["Al", 0.1657, 0.8165, 0.8933], ["O", 0.8051, 0.6419, 0.6447], ["O", 0.6698, 0.9562, 0.9027], ["O", 0.0316, 0.5457, 0.96], ["N", 0.0095, 0.8091, 0.9128], ["O", 0.6654, 0.3556, 0.6494], ["Ti", 0.1135, 0.8976, 0.8323], ["Al", 0.4794, 0.6338, 0.9439], ["O", 0.2103, 0.3858, 0.7533], ["O", 0.4667, 0.8766, 0.7953], ["O", 0.5209, 0.1446, 0.8054], ["O", 0.7447, 0.7416, 0.904], ["Al", 0.2378, 0.6697, 0.844], ["Al", 0.2533, 0.1691, 0.705], ["Al", 0.5143, 0.2027, 0.7351], ["O", 0.6618, 0.8895, 0.7487], ["O", 0.3292, 0.6325, 0.9607], ["Al", 0.1779, 0.5645, 0.9381], ["O", 0.6266, 0.3373, 0.9581], ["O", 0.5811, 0.5746, 0.842], ["O", 0.3143, 0.1558, 0.9612], ["Al", 0.6762, 0.6764, 0.6602], ["O", 0.135, 0.7844, 0.7452], ["O", 0.6721, 0.4826, 0.6927], ["Al", 0.1827, 0.5092, 0.7339], ["Al", 0.7254, 0.0632, 0.7316], ["Ti", 0.716, 0.2357, 0.8177], ["O", 0.684, 0.6684, 0.7425], ["Ti", 0.0679, 0.1887, 0.7415], ["Al", 0.0091, 0.334, 0.8556], ["O", 0.6756, 0.2022, 0.7354], ["O", 0.6757, 0.8333, 0.8563], ["O", 0.2287, 0.6135, 0.808], ["O", 0.3774, 0.8843, 0.6959], ["N", 0.151, 0.7712, 0.8544], ["Al", 0.2857, 0.485, 0.8888], ["Al", 0.5102, 0.3444, 0.6717], ["Al", 0.023, 0.6929, 0.9428], ["Ti", 0.346, 0.3349, 0.7676], ["N", 0.4448, 0.6273, 0.9047], ["Al", 0.0456, 0.8531, 0.6727], ["N", 0.8659, 0.1738, 0.9549], ["O", 0.1481, 0.2999, 0.9641], ["O", 0.5316, 0.3529, 0.7566], ["N", 0.9074, 0.1917, 0.6533]]}, "structure_after_r2scan": {"lattice_angstrom": [[9.567, 5.524, 0.0], [-9.567, 5.524, 0.0], [0.0, 0.0, 46.1]], "sites_fractional": [["Ga", 0.0008, 0.5023, 0.6064], ["Ga", 0.1701, 0.8378, 0.6087], ["Ga", 0.9976, 0.9942, 0.6133], ["Ga", 0.168, 0.3391, 0.6096], ["Ga", 0.3347, 0.6679, 0.6078], ["Ga", 0.3372, 0.17, 0.6092], ["Ga", 0.5027, 0.5025, 0.6078], ["Ga", 0.6663, 0.8376, 0.607], ["Ga", 0.5035, 0.0026, 0.6071], ["Ga", 0.6681, 0.3353, 0.6092], ["Ga", 0.8347, 0.6672, 0.6053], ["Ga", 0.8461, 0.172, 0.6135], ["N", 0.1693, 0.6697, 0.5948], ["N", 0.3377, 0.0053, 0.594], ["N", 0.1662, 0.1675, 0.5977], ["N", 0.3368, 0.5023, 0.5946], ["N", 0.4993, 0.8348, 0.5936], ["N", 0.5025, 0.3365, 0.5947], ["N", 0.6668, 0.6697, 0.5938], ["N", 0.8368, 0.0033, 0.5961], ["N", 0.6751, 0.1704, 0.5969], ["N", 0.8329, 0.499, 0.5934], ["N", 0.0024, 0.8351, 0.5944], ["N", 0.0027, 0.3361, 0.5944], ["Ga", 0.1671, 0.6675, 0.5523], ["Ga", 0.3339, 0.0008, 0.5522], ["Ga", 0.1659, 0.1662, 0.5539], ["Ga", 0.3335, 0.4999, 0.5523], ["Ga", 0.4998, 0.8335, 0.5518], ["Ga", 0.5003, 0.3335, 0.5524], ["Ga", 0.6662, 0.667, 0.5518], ["Ga", 0.835, 0.0017, 0.5535], ["Ga", 0.6693, 0.1677, 0.5535], ["Ga", 0.8329, 0.4993, 0.5517], ["Ga", 0.0009, 0.8349, 0.5525], ["Ga", 0.9998, 0.3326, 0.5526], ["N", 0.0, 0.5, 0.5384], ["N", 0.1667, 0.8333, 0.5384], ["N", 0.0, 0.0, 0.5384], ["N", 0.1667, 0.3333, 0.5384], ["N", 0.3333, 0.6667, 0.5384], ["N", 0.3333, 0.1667, 0.5384], ["N", 0.5, 0.5, 0.5384], ["N", 0.6667, 0.8333, 0.5384], ["N", 0.5, 0.0, 0.5384], ["N", 0.6667, 0.3333, 0.5384], ["N", 0.8333, 0.6667, 0.5384], ["N", 0.8333, 0.1667, 0.5384], ["Ga", 0.0, 0.5, 0.496], ["Ga", 0.1667, 0.8333, 0.496], ["Ga", 0.0, 0.0, 0.496], ["Ga", 0.1667, 0.3333, 0.496], ["Ga", 0.3333, 0.6667, 0.496], ["Ga", 0.3333, 0.1667, 0.496], ["Ga", 0.5, 0.5, 0.496], ["Ga", 0.6667, 0.8333, 0.496], ["Ga", 0.5, 0.0, 0.496], ["Ga", 0.6667, 0.3333, 0.496], ["Ga", 0.8333, 0.6667, 0.496], ["Ga", 0.8333, 0.1667, 0.496], ["N", 0.1667, 0.6667, 0.4821], ["N", 0.3333, 1.0, 0.4821], ["N", 0.1667, 0.1667, 0.4821], ["N", 0.3333, 0.5, 0.4821], ["N", 0.5, 0.8333, 0.4821], ["N", 0.5, 0.3333, 0.4821], ["N", 0.6667, 0.6667, 0.4821], ["N", 0.8333, 1.0, 0.4821], ["N", 0.6667, 0.1667, 0.4821], ["N", 0.8333, 0.5, 0.4821], ["N", 0.0, 0.8333, 0.4821], ["N", 1.0, 0.3333, 0.4821], ["Ga", 0.1667, 0.6667, 0.4396], ["Ga", 0.3333, 1.0, 0.4396], ["Ga", 0.1667, 0.1667, 0.4396], ["Ga", 0.3333, 0.5, 0.4396], ["Ga", 0.5, 0.8333, 0.4396], ["Ga", 0.5, 0.3333, 0.4396], ["Ga", 0.6667, 0.6667, 0.4396], ["Ga", 0.8333, 1.0, 0.4396], ["Ga", 0.6667, 0.1667, 0.4396], ["Ga", 0.8333, 0.5, 0.4396], ["Ga", 0.0, 0.8333, 0.4396], ["Ga", 1.0, 0.3333, 0.4396], ["N", 0.0, 0.5, 0.4257], ["N", 0.1667, 0.8333, 0.4257], ["N", 0.0, 0.0, 0.4257], ["N", 0.1667, 0.3333, 0.4257], ["N", 0.3333, 0.6667, 0.4257], ["N", 0.3333, 0.1667, 0.4257], ["N", 0.5, 0.5, 0.4257], ["N", 0.6667, 0.8333, 0.4257], ["N", 0.5, 0.0, 0.4257], ["N", 0.6667, 0.3333, 0.4257], ["N", 0.8333, 0.6667, 0.4257], ["N", 0.8333, 0.1667, 0.4257], ["Ga", 0.0, 0.5, 0.3833], ["Ga", 0.1667, 0.8333, 0.3833], ["Ga", 0.0, 0.0, 0.3833], ["Ga", 0.1667, 0.3333, 0.3833], ["Ga", 0.3333, 0.6667, 0.3833], ["Ga", 0.3333, 0.1667, 0.3833], ["Ga", 0.5, 0.5, 0.3833], ["Ga", 0.6667, 0.8333, 0.3833], ["Ga", 0.5, 0.0, 0.3833], ["Ga", 0.6667, 0.3333, 0.3833], ["Ga", 0.8333, 0.6667, 0.3833], ["Ga", 0.8333, 0.1667, 0.3833], ["N", 0.1667, 0.6667, 0.3694], ["N", 0.3333, 1.0, 0.3694], ["N", 0.1667, 0.1667, 0.3694], ["N", 0.3333, 0.5, 0.3694], ["N", 0.5, 0.8333, 0.3694], ["N", 0.5, 0.3333, 0.3694], ["N", 0.6667, 0.6667, 0.3694], ["N", 0.8333, 1.0, 0.3694], ["N", 0.6667, 0.1667, 0.3694], ["N", 0.8333, 0.5, 0.3694], ["N", 0.0, 0.8333, 0.3694], ["N", 1.0, 0.3333, 0.3694], ["H", 0.3333, 1.0, 0.3473], ["H", 0.1667, 0.1667, 0.3473], ["H", 0.3333, 0.5, 0.3473], ["H", 0.5, 0.8333, 0.3473], ["H", 0.6667, 0.6667, 0.3473], ["H", 0.6667, 0.1667, 0.3473], ["H", 0.8333, 0.5, 0.3473], ["H", 0.0, 0.8333, 0.3473], ["H", 1.0, 0.3333, 0.3473], ["Ga", 0.0005, 0.5017, 0.9998], ["Ga", 0.1667, 0.8365, 0.0014], ["Ga", 0.9946, 0.998, 0.9981], ["Ga", 0.1641, 0.3291, 0.003], ["Ga", 0.3308, 0.6642, 0.0009], ["Ga", 0.3248, 0.1573, 0.0018], ["Ga", 0.4957, 0.4965, 0.0014], ["Ga", 0.6616, 0.8281, 0.9976], ["Ga", 0.5014, 0.998, 0.999], ["Ga", 0.6621, 0.3298, 0.9979], ["Ga", 0.8323, 0.6649, 0.0013], ["Ga", 0.8353, 0.1672, 0.9966], ["N", 0.1664, 0.6683, 0.014], ["N", 0.3351, 0.9979, 0.0146], ["N", 0.1601, 0.1593, 0.0149], ["N", 0.3307, 0.4973, 0.015], ["N", 0.4983, 0.8285, 0.0139], ["N", 0.4953, 0.3284, 0.0134], ["N", 0.6641, 0.6622, 0.0139], ["N", 0.8285, 0.9971, 0.0125], ["N", 0.6701, 0.1697, 0.0129], ["N", 0.8302, 0.496, 0.0127], ["N", 0.9975, 0.8341, 0.0144], ["N", 0.9979, 0.3345, 0.0136], ["Ga", 0.1669, 0.667, 0.0564], ["Ga", 0.3343, 0.9996, 0.0566], ["Ga", 0.1651, 0.1647, 0.0568], ["Ga", 0.3332, 0.5001, 0.057], ["Ga", 0.5005, 0.8331, 0.056], ["Ga", 0.5, 0.3327, 0.0561], ["Ga", 0.6665, 0.667, 0.0562], ["Ga", 0.8326, 0.9997, 0.0552], ["Ga", 0.6679, 0.1675, 0.0553], ["Ga", 0.8325, 0.4988, 0.0558], ["Ga", 0.9998, 0.8344, 0.0564], ["Ga", 0.9983, 0.3329, 0.0561], ["N", 0.0, 0.5, 0.0702], ["N", 0.1667, 0.8333, 0.0702], ["N", 0.0, 0.0, 0.0702], ["N", 0.1667, 0.3333, 0.0702], ["N", 0.3333, 0.6667, 0.0702], ["N", 0.3333, 0.1667, 0.0702], ["N", 0.5, 0.5, 0.0702], ["N", 0.6667, 0.8333, 0.0702], ["N", 0.5, 0.0, 0.0702], ["N", 0.6667, 0.3333, 0.0702], ["N", 0.8333, 0.6667, 0.0702], ["N", 0.8333, 0.1667, 0.0702], ["Ga", 0.0, 0.5, 0.1127], ["Ga", 0.1667, 0.8333, 0.1127], ["Ga", 0.0, 0.0, 0.1127], ["Ga", 0.1667, 0.3333, 0.1127], ["Ga", 0.3333, 0.6667, 0.1127], ["Ga", 0.3333, 0.1667, 0.1127], ["Ga", 0.5, 0.5, 0.1127], ["Ga", 0.6667, 0.8333, 0.1127], ["Ga", 0.5, 0.0, 0.1127], ["Ga", 0.6667, 0.3333, 0.1127], ["Ga", 0.8333, 0.6667, 0.1127], ["Ga", 0.8333, 0.1667, 0.1127], ["N", 0.1667, 0.6667, 0.1266], ["N", 0.3333, 1.0, 0.1266], ["N", 0.1667, 0.1667, 0.1266], ["N", 0.3333, 0.5, 0.1266], ["N", 0.5, 0.8333, 0.1266], ["N", 0.5, 0.3333, 0.1266], ["N", 0.6667, 0.6667, 0.1266], ["N", 0.8333, 1.0, 0.1266], ["N", 0.6667, 0.1667, 0.1266], ["N", 0.8333, 0.5, 0.1266], ["N", 0.0, 0.8333, 0.1266], ["N", 1.0, 0.3333, 0.1266], ["Ga", 0.1667, 0.6667, 0.169], ["Ga", 0.3333, 1.0, 0.169], ["Ga", 0.1667, 0.1667, 0.169], ["Ga", 0.3333, 0.5, 0.169], ["Ga", 0.5, 0.8333, 0.169], ["Ga", 0.5, 0.3333, 0.169], ["Ga", 0.6667, 0.6667, 0.169], ["Ga", 0.8333, 1.0, 0.169], ["Ga", 0.6667, 0.1667, 0.169], ["Ga", 0.8333, 0.5, 0.169], ["Ga", 0.0, 0.8333, 0.169], ["Ga", 1.0, 0.3333, 0.169], ["N", 0.0, 0.5, 0.1829], ["N", 0.1667, 0.8333, 0.1829], ["N", 0.0, 0.0, 0.1829], ["N", 0.1667, 0.3333, 0.1829], ["N", 0.3333, 0.6667, 0.1829], ["N", 0.3333, 0.1667, 0.1829], ["N", 0.5, 0.5, 0.1829], ["N", 0.6667, 0.8333, 0.1829], ["N", 0.5, 0.0, 0.1829], ["N", 0.6667, 0.3333, 0.1829], ["N", 0.8333, 0.6667, 0.1829], ["N", 0.8333, 0.1667, 0.1829], ["Ga", 0.0, 0.5, 0.2254], ["Ga", 0.1667, 0.8333, 0.2254], ["Ga", 0.0, 0.0, 0.2254], ["Ga", 0.1667, 0.3333, 0.2254], ["Ga", 0.3333, 0.6667, 0.2254], ["Ga", 0.3333, 0.1667, 0.2254], ["Ga", 0.5, 0.5, 0.2254], ["Ga", 0.6667, 0.8333, 0.2254], ["Ga", 0.5, 0.0, 0.2254], ["Ga", 0.6667, 0.3333, 0.2254], ["Ga", 0.8333, 0.6667, 0.2254], ["Ga", 0.8333, 0.1667, 0.2254], ["N", 0.1667, 0.6667, 0.2392], ["N", 0.3333, 1.0, 0.2392], ["N", 0.1667, 0.1667, 0.2392], ["N", 0.3333, 0.5, 0.2392], ["N", 0.5, 0.8333, 0.2392], ["N", 0.5, 0.3333, 0.2392], ["N", 0.6667, 0.6667, 0.2392], ["N", 0.8333, 1.0, 0.2392], ["N", 0.6667, 0.1667, 0.2392], ["N", 0.8333, 0.5, 0.2392], ["N", 0.0, 0.8333, 0.2392], ["N", 1.0, 0.3333, 0.2392], ["H", 0.3333, 1.0, 0.2614], ["H", 0.1667, 0.1667, 0.2614], ["H", 0.3333, 0.5, 0.2614], ["H", 0.5, 0.8333, 0.2614], ["H", 0.6667, 0.6667, 0.2614], ["H", 0.6667, 0.1667, 0.2614], ["H", 0.8333, 0.5, 0.2614], ["H", 0.0, 0.8333, 0.2614], ["H", 1.0, 0.3333, 0.2614], ["O", 0.6609, 0.0853, 0.8483], ["Ti", 0.0304, 0.2166, 0.9357], ["Ti", 0.3452, 0.0005, 0.6656], ["N", 0.9848, 0.9918, 0.9546], ["N", 0.4731, 0.6777, 0.6959], ["O", 0.1501, 0.8523, 0.9616], ["O", 0.1567, 0.687, 0.9168], ["O", 0.4829, 0.6243, 0.7822], ["O", 0.9458, 0.9168, 0.8241], ["O", 0.9409, 0.6855, 0.692], ["O", 0.7921, 0.5064, 0.9072], ["O", 0.1963, 0.9799, 0.6986], ["Ti", 0.9067, 0.0545, 0.6761], ["N", 0.0213, 0.2123, 0.8292], ["Ti", 0.831, 0.5003, 0.6691], ["O", 0.6766, 0.1965, 0.9091], ["O", 0.1658, 0.5012, 0.8622], ["Al", 0.4029, 0.9917, 0.7851], ["O", 0.7809, 0.1593, 0.7964], ["Ti", 0.3169, 0.1624, 0.8876], ["Al", 0.6592, 0.7606, 0.7737], ["O", 0.4875, 0.9794, 0.6473], ["N", 0.8235, 0.5332, 0.745], ["Ti", 0.6943, 0.5113, 0.7711], ["O", 0.0216, 0.4843, 0.7487], ["Ti", 0.8916, 0.5538, 0.8273], ["N", 0.653, 0.7823, 0.9569], ["Al", 0.845, 0.6685, 0.8918], ["Al", 0.7824, 0.6336, 0.7147], ["Al", 0.7405, 0.1212, 0.8835], ["O", 0.6368, 0.8088, 0.6468], ["Ti", 0.3611, 0.6876, 0.7822], ["Al", 0.4521, 0.3134, 0.9489], ["O", 0.8801, 0.3793, 0.8405], ["O", 0.2985, 0.3535, 0.8663], ["Al", 0.1853, 0.2246, 0.837], ["Ti", 0.5752, 0.8989, 0.8323], ["O", 0.18, 0.3992, 0.6478], ["O", 0.8996, 0.2115, 0.7357], ["O", 0.2592, 0.9758, 0.8049], ["O", 0.4456, 0.1994, 0.7008], ["Ti", 0.333, 0.5052, 0.6755], ["O", 0.3794, 0.1817, 0.649], ["N", 0.1844, 0.869, 0.6488], ["O", 0.3514, 0.3539, 0.6892], ["O", 0.3037, 0.6753, 0.7459], ["O", 0.4151, 0.786, 0.8497], ["N", 0.0624, 0.1373, 0.704], ["Al", 0.6036, 0.7764, 0.8921], ["O", 0.9945, 0.6586, 0.7979], ["O", 0.1649, 0.4694, 0.6969], ["N", 0.8514, 0.665, 0.8513], ["Al", 0.4517, 0.4003, 0.8429], ["N", 0.2044, 0.0721, 0.8512], ["O", 0.8859, 0.3947, 0.6938], ["Ti", 0.9043, 0.0531, 0.807], ["Al", 0.0103, 0.6338, 0.7598], ["O", 0.4675, 0.4752, 0.9602], ["O", 0.7341, 0.422, 0.8038], ["Ti", 0.1423, 0.9949, 0.9369], ["O", 0.5137, 0.5111, 0.6497], ["O", 0.1528, 0.4178, 0.9174], ["O", 0.3493, 0.6717, 0.6486], ["Ti", 0.4777, 0.8139, 0.671], ["O", 0.9693, 0.0592, 0.7718], ["Al", 0.2678, 0.8992, 0.7239], ["O", 0.471, 0.2558, 0.8549], ["Al", 0.0199, 0.379, 0.6684], ["N", 0.5274, 0.997, 0.9599], ["O", 0.4019, 0.0284, 0.7483], ["O", 0.8604, 0.6825, 0.9609], ["N", 0.2515, 0.1846, 0.7469], ["O", 0.4805, 0.2989, 0.9117], ["O", 0.175, 0.1534, 0.9122], ["O", 0.7045, 0.8794, 0.8053], ["Al", 0.8593, 0.3562, 0.7315], ["O", 0.7534, 0.7562, 0.6932], ["O", 0.2832, 0.9951, 0.9026], ["Ti", 0.8226, 0.8115, 0.9413], ["Al", 0.3702, 0.1479, 0.824], ["Ti", 0.7397, 0.7299, 0.8327], ["Al", 0.644, 0.7914, 0.7156], ["Al", 0.664, 0.3438, 0.9186], ["O", 0.9214, 0.2213, 0.8853], ["N", 0.3378, 0.2934, 0.8103], ["O", 0.7104, 0.973, 0.6984], ["O", 0.7426, 0.6757, 0.794], ["O", 0.9763, 0.4934, 0.6465], ["N", 0.9698, 0.9552, 0.6538], ["Ti", 0.6704, 0.057, 0.9382], ["Al", 0.1609, 0.8144, 0.893], ["O", 0.8044, 0.6434, 0.6447], ["O", 0.6637, 0.9561, 0.9025], ["O", 0.0291, 0.5458, 0.9599], ["N", 0.0055, 0.8077, 0.9127], ["O", 0.6649, 0.3566, 0.6495], ["Ti", 0.1073, 0.8956, 0.8319], ["Al", 0.4739, 0.6295, 0.9436], ["O", 0.2076, 0.3867, 0.7536], ["O", 0.4623, 0.8771, 0.7949], ["O", 0.5169, 0.1459, 0.8052], ["O", 0.7416, 0.7439, 0.9037], ["Al", 0.2317, 0.6681, 0.8437], ["Al", 0.2537, 0.1718, 0.7049], ["Al", 0.5153, 0.2049, 0.7352], ["O", 0.66, 0.8913, 0.7487], ["O", 0.3248, 0.6296, 0.9607], ["Al", 0.1739, 0.5637, 0.9377], ["O", 0.6228, 0.3348, 0.9577], ["O", 0.5754, 0.5718, 0.8415], ["O", 0.3107, 0.1533, 0.9612], ["Al", 0.6743, 0.6774, 0.6598], ["O", 0.1334, 0.7883, 0.7455], ["O", 0.6708, 0.4817, 0.6929], ["Al", 0.1795, 0.5096, 0.7342], ["Al", 0.7267, 0.0654, 0.7319], ["Ti", 0.7128, 0.2361, 0.8173], ["O", 0.6805, 0.6704, 0.7422], ["Ti", 0.067, 0.1891, 0.7417], ["Al", 0.0037, 0.3328, 0.8553], ["O", 0.6761, 0.2044, 0.7355], ["O", 0.6695, 0.8319, 0.8561], ["O", 0.2219, 0.6127, 0.8077], ["O", 0.3738, 0.8856, 0.6959], ["N", 0.1431, 0.768, 0.854], ["Al", 0.2805, 0.4834, 0.8887], ["Al", 0.5098, 0.3456, 0.6719], ["Al", 0.0207, 0.6932, 0.9427], ["Ti", 0.3435, 0.3357, 0.7679], ["N", 0.4403, 0.6266, 0.9045], ["Al", 0.0427, 0.8545, 0.673], ["N", 0.8604, 0.1703, 0.9549], ["O", 0.1449, 0.2968, 0.964], ["O", 0.5283, 0.3529, 0.7566], ["N", 0.9053, 0.1926, 0.6535]]}, "definitions": "The barrier for holes is the channel's valence edge less the insulator's, and that for electrons is the insulator's conduction edge less the channel's. By our own rule, the glass's valence edge passes over one filled level for every 20 anions, which in oxides usually puts it 0.2 to 0.7 eV under the highest, and with nitrogen can put it further. Its conduction edge passes over up to as many empty levels that are spread over fewer than ten atoms.", "run_times": ["r²SCAN and HSE06 on the channel's crystal (4 atoms): 11 s on 16 vCPUs (Intel Xeon).", "melt, quench and vibrations of the glass with PET-MAD, 6 runs (115 atoms): 2,244 to 2,670 s each on 4 vCPUs (AMD EPYC).", "r²SCAN relaxation of the glass in the DFT code, 6 runs (115 atoms): 169 to 391 s each on 16 vCPUs (AMD EPYC, Intel Xeon).", "levels of the glass in the DFT code, once with HSE06 and twice with dielectric-dependent PBE0, 6 runs (115 atoms): 301 to 462 s each on 16 vCPUs (AMD EPYC, Intel Xeon).", "melt and quench of the insulator on the channel with PET-MAD, 10 runs (303 atoms): 858 to 2,095 s each on 16 vCPUs (AMD EPYC, Intel Xeon).", "r²SCAN relaxation of the stack in the DFT code, 10 runs (393 atoms): 319 to 737 s each on 16 vCPUs (AMD EPYC, Intel Xeon)."]}